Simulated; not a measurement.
{"formula": "ScHCl", "space_group": "R-3m", "property": "Seebeck coefficient against doping and temperature", "of": {"carriers": "electrons"}, "method": {"name": "Boltzmann equation at a constant relaxation time, on r²SCAN's bands with spin–orbit coupling and without rVV10", "program": "The DFT code and BoltzTraP2 26.3.1", "known_error": "In our tests on six undoped semimetals at 300 K, it had the wrong sign in four, and missed the measured coefficients by 9 to 177 μV/K. In later tests with the DFT code on ScAs and WSi₂, whose bands overlap by over 1 eV, it had the right signs, and missed their small coefficients by up to 7 μV/K. Our only test on a doped crystal whose bands overlap by over 0.1 eV in r²SCAN was Cu₃SbSe₄, which is really a semiconductor, and there it missed measured coefficients by up to 340 μV/K. Our checks add no k-points between the lines that a note describes, so a value can occasionally be off by several times what they show, above all where many bands cross near an edge, as in a supercell."}, "notes": ["Each mass is that of one parabolic band with as many electrons and the same conductivity or Seebeck coefficient. Those are of the electrons alone, and count the undoped crystal's own among them.", "While one sign of carrier conducts, the coefficient depends on how the relaxation time changes with energy, and not on its length. The second set of values has scattering in proportion to the density of states, which in doped crystals missed measurements by more, nearly always falling short, and sometimes had the wrong sign. Among undoped semimetals it had the measured sign in CoSi, NbP, NbAs, TaAs and ScAs, but on r²SCAN's bands not in Fe₂VAl.", "Doping only moves the Fermi level in the static crystal's bands, which is crude at 10²¹ per cm³. Phonon drag and polarons are left out, and whether the crystal can be so doped or so heated isn't calculated."], "caution": "Some of these results are doubtful; see the notes after them.", "structure": {"cell": {"a": 3.474, "c": 26.338}, "sites": [["Sc", "6c", 0, 0, 0.119], ["H", "6c", 0, 0, 0.195], ["Cl", "6c", 0, 0, 0.3912]], "relaxed_in": "r²SCAN+rVV10", "starting_structure": "a calculated one from the Materials Project"}, "values": {"net_doping_per_cm3": [1e+18, 1e+19, 1e+20, 1e+21], "seebeck_coefficient_microvolt_per_K": {"300 K": [-31, -31, -32, -30], "600 K": [-39, -39, -41, -48], "900 K": [-40, -41, -43, -57]}, "seebeck_coefficient_with_scattering_by_density_of_states_microvolt_per_K": {"300 K": [70, 69, 60, -5], "600 K": [84, 84, 83, 50], "900 K": [76, 76, 78, 74]}, "seebeck_coefficient_by_axis_microvolt_per_K": {"a": {"300 K": [-31, -31, -32, -30], "600 K": [-39, -39, -41, -48], "900 K": [-40, -40, -43, -57]}, "c": {"300 K": [-26, -25, -18, 19], "600 K": [-60, -60, -53, -11], "900 K": [-89, -89, -86, -69]}}, "conductivity_over_relaxation_time_1e18_per_ohm_m_s": {"300 K": [38, 39, 40, 50], "600 K": [40, 40, 41, 50], "900 K": [42, 42, 43, 51]}, "conductivity_over_relaxation_time_by_axis_1e18_per_ohm_m_s": {"a": {"300 K": [58, 58, 59, 76], "600 K": [60, 60, 61, 75], "900 K": [63, 63, 64, 76]}, "c": {"300 K": [0.41, 0.41, 0.42, 0.39], "600 K": [0.29, 0.29, 0.3, 0.34], "900 K": [0.24, 0.24, 0.25, 0.31]}}, "undoped_seebeck_coefficient_microvolt_per_K": {"300 K": -31, "600 K": -39, "900 K": -40}, "undoped_seebeck_coefficient_with_scattering_by_density_of_states_microvolt_per_K": {"300 K": 70, "600 K": 84, "900 K": 76}, "undoped_seebeck_coefficient_by_axis_microvolt_per_K": {"a": {"300 K": -31, "600 K": -39, "900 K": -40}, "c": {"300 K": -26, "600 K": -60, "900 K": -89}}, "undoped_conductivity_over_relaxation_time_1e18_per_ohm_m_s": {"300 K": 38, "600 K": 40, "900 K": 42}, "undoped_conductivity_over_relaxation_time_by_axis_1e18_per_ohm_m_s": {"a": {"300 K": 58, "600 K": 60, "900 K": 63}, "c": {"300 K": 0.41, "600 K": 0.29, "900 K": 0.24}}, "undoped_carriers_of_each_sign_per_cm3": {"300 K": 6.9e+20, "600 K": 7.4e+20, "900 K": 8.3e+20}, "fermi_level_above_the_conduction_band_bottom_eV": {"300 K": [0.06, 0.06, 0.06, 0.12], "600 K": [0.04, 0.04, 0.05, 0.11], "900 K": [0.01, 0.01, 0.02, 0.09]}, "conductivity_mass_in_electron_masses": {"300 K": [1.4, 1.4, 1.4, 1.5], "600 K": [1.5, 1.5, 1.5, 1.5], "900 K": [1.5, 1.5, 1.6, 1.6]}, "seebeck_mass_in_electron_masses": {"300 K": [3.6, 3.6, 3.5, 3.1], "600 K": [3.1, 3.1, 3.1, 2.9], "900 K": [2.9, 2.9, 2.9, 2.8]}, "highest_power_factor_over_relaxation_time_1e10_W_per_m_K2_s": {"300 K": 4.6, "600 K": 11, "900 K": 16}, "doping_at_that_power_factor_per_cm3": {"300 K": 7e+20, "600 K": 1e+21, "900 K": 1e+21}, "seebeck_coefficient_at_that_power_factor_microvolt_per_K": {"300 K": -31, "600 K": -48, "900 K": -57}, "overlap_of_these_bands_eV": 0.38}, "ground_state": {"method": "r²SCAN+rVV10", "program": "dft", "energy_above_hull_meV_per_atom": 0, "magnetic_order": "none"}, "notes_on_the_results": {"notes": ["The undoped crystal's own electrons and holes change the coefficient by 10 μV/K or more up to 10²¹ per cm³ at 300 K, up to 10²¹ at 600 K and up to 10²¹ at 900 K, and the second set's often at heavier doping and lower temperature too. Those values hang on the overlap, and on giving electrons and holes the same relaxation time. r²SCAN can close a real gap. HSE06 gives these bands no gap.", "The bands have an overlap of 0.38 eV, against an overlap of 0.39 eV without spin–orbit coupling. A narrow gap or an overlap can change much with the method, and these results with it.", "Within 0.3 eV of their bottom, the conduction bands have minima at the zone-boundary point k = (0.5, 0, 0.5) (3 valleys). Here k is in the reciprocal axes of the conventional cell. Valleys with a barrier of under 15 meV between them count as one. Where two bands cross, the interpolation can make the crossing look like a valley.", "The sums count the calculated bands' states within 1.2 eV of the band edges, with BoltzTraP2's limit on the Fermi function's argument (fd._FD_XMAX) set to 60. For the second set, our script finds the mean squared velocity at each energy in bins of 0.005 meV, on up to eight randomly shifted k-meshes.", "BoltzTraP2 interpolated the bands from 1,593 k-points that symmetry leaves distinct, and misses further points near the edges by about 1 meV. The crystal's lattice planes lie up to 8.8 Å apart, so each k-point near a band edge was put on a line of 16 across the zone, at right angles to those planes. As a check, the sums were repeated with lines of half as many, and with a Fourier series that is smoother from one line to the next, and on a coarser mesh of the interpolated bands, each time with other random shifts. That changes the given tables of Seebeck coefficients and conductivities by 2% or less, with a coefficient's size taken as at least 86 μV/K and at most 500.", "If the real crystal has a gap, even HSE06 may leave it too narrow or closed, since the structure was relaxed without one, which can move the bonds that set it.", "The undoped values hang on the overlap, and the coefficient above all on the assumption that electrons and holes have the same relaxation time. At 300, 600 and 900 K the two sets disagree even in its sign, so the bands alone don't settle it.", "The values without an axis are for grains of all orientations side by side. It can conduct under 5% as well along c as it does at best, so the coefficient there is of little use, and a few carriers of the other sign can set it.", "The highest power factor is sought among the dopings of 10¹⁷ to 10²¹ per cm³ that give the coefficient the carriers' own sign, and leave the Fermi level within 0.5 eV of the overlap. At 600 and 900 K it is still rising at one of those limits. At 300, 600 and 900 K its coefficient is under 100 μV/K in size, so the carriers' own conduction of heat would leave a poor thermoelectric."]}, "run_times": {"this_property": ["r²SCAN single point, 2 runs (6 atoms): 5 s (98 k-points) and 9 s (1,058 k-points) on 4 vCPUs (Intel Xeon).", "r²SCAN single point with band energies, 2 runs (6 atoms, 578 k-points): 6 s (bands at 8 k-points) and 15 s (bands at 267 k-points) on 4 vCPUs (Intel Xeon).", "r²SCAN single point with band energies (6 atoms, 578 k-points, bands at 1,008 k-points): 11 s on 16 vCPUs (AMD EPYC).", "r²SCAN+SOC single point with band energies, 3 runs (6 atoms, 722 k-points): from 9 s (bands at 60 k-points) to 15 s (bands at 285 k-points) on 16 vCPUs, summing to 33 s.", "r²SCAN+SOC single point with band energies, 5 runs (6 atoms, 722 k-points, bands at 230 k-points): 30 to 61 s each on 4 vCPUs (Intel Xeon), summing to 4.3 min.", "BoltzTraP2, band interpolation and Boltzmann transport, 4 runs (6 atoms, 7 bands): from 26 s (805 irreducible k-points) to 65 s (1,593 irreducible k-points) on 4 vCPUs (AMD EPYC), summing to 2.5 min.", "BoltzTraP2, band interpolation and search for valleys (6 atoms, 7 bands, 449 irreducible k-points): 4 s on 4 vCPUs (AMD EPYC).", "Together these used 42 vCPU-minutes."]}}